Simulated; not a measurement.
{"formula": "ZnInGaO4", "space_group": "R3m", "property": "a dopant's or impurity's charge states, levels and formation energy", "of": {"defect": "Ta on Ga's site"}, "series": ["Guests on Ga's site in ZnInGaO4 (R3m)", "Ta on Ga's site in different crystals"], "results": {"r²SCAN": {"method": {"name": "r²SCAN supercell at one k-point, searched from several starting structures in PBEsol, corrected for its size, and set against HSE06's band edges, with the energies of the states that are stable or nearly so from a larger supercell of 175 atoms", "program": "VASP 6.6.1 for the supercells and the alignment of the band edges, and our DFT code for the host's permittivities, gap in HSE06 and competing phases, with our own scripts for the search, the relaxations and the size correction", "known_error": "As it's run here, against 33 measured levels of 4d and 5d metals on a site (21 in Si or Ge), this method was 0.18 eV off on average, or 14% of the gap (35% at worst), and mostly too high, where guessing mid-gap is 26% off. Any that it didn't find in the gap (5) count as at its edge. That passed our mark. The tests of the method as it's run here weren't blind: the calculation, and our rules for which values count, were refined after results on those cases had been seen, though nothing was fitted to them. Formation energies were checked only for 8 interstitial 3d metals in Si, and were 0.43 eV (16%) from measured ones on average, and mostly too low.", "formation_energies": "They are VASP's, all lowered by 0.17 eV, which is our DFT code's difference from it on single points at a charge of +2, each with its own elements. That is because VASP's PAW files here are lighter."}, "values": {"host_band_gap_in_HSE06_eV": 3.03, "stable_charges": [2, 1, 0], "further_charges_may_be_stable": true, "transition_levels": [{"charges": "+2/+1", "rests_on": "a hydrogen-like model with r²SCAN's band mass", "above_valence_band_eV": 2.92, "below_conduction_band_eV": 0.11, "kind": "shallow donor"}, {"charges": "+1/0", "rests_on": "a hydrogen-like model with r²SCAN's band mass", "above_valence_band_eV": 3.0, "below_conduction_band_eV": 0.03, "kind": "shallow donor"}], "formation_energy_with_fermi_level_at_valence_band_top_eV": {"+2": -4.21, "+1": -1.29, "0": 1.71}, "formation_energy_with_fermi_level_in_mid_gap_eV": -1.18, "growth_for_these_energies": {"favours_the_defect": "most", "chemical_potentials_from_elements_at_0_K_eV": {"Ta": -3.48, "Ga": -0.8}, "in_equilibrium_with": ["the phases into which the crystal would decompose, in its place", "solid InO from Alexandria", "solid ZnO from the Materials Project", "solid In₂O₃ from the Materials Project", "solid ZnGa₂O₄ from the Materials Project", "solid InTaO₄ from the Materials Project"]}}, "bader_charges": {"method": "Bader's partition of r²SCAN's density in our DFT code, on VASP's structures and spins, in units of e. They are usually much smaller than formal charges.", "by_the_cell's_charge": {"+2": {"guest": 2.94, "atom_that_it_replaces": 1.99, "nearest_neighbours": [{"element": "O", "count": 5, "mean_charge": -1.28, "in_the_perfect_crystal": -1.33}]}}}, "second_code": {"method": "Our DFT code repeated the stable states in r²SCAN as single points on VASP's structures and spins, with its own PAW files and its own energies of the elements. It then searched each for a lower electronic state, with the spin free and the atoms held. The structures, the band edges, any change in a larger supercell and any hydrogen-like estimate are taken from the first calculation, so those aren't checked.", "formation_energy_from_the_elements_in_mid_gap": {"VASP_eV": -3.69, "dft_eV": -3.86, "difference_as_percent": -4.7}, "search_by_charge": {"+2": "It found no state more than 0.05 eV lower."}}}, "HSE06": {"method": {"name": "HSE06 supercell at one k-point, with the atoms relaxed from where r²SCAN left them after a search in PBEsol, and corrected for its size, with r²SCAN's changes of energy in a larger supercell of 175 atoms", "program": "Our DFT code, after the semilocal runs in VASP 6.6.1, with our own scripts for the search, the relaxations and the size correction", "known_error": "As it's run here, against 33 measured levels of 4d and 5d metals on a site (21 in Si or Ge), this method was 0.12 eV off on average, or 10% of the gap (32% at worst), and mostly too high, where guessing mid-gap is 26% off. Any that it didn't find in the gap (6) count as at its edge. That passed our mark. The tests of the method as it's run here weren't blind: the calculation, and our rules for which values count, were refined after results on those cases had been seen, though nothing was fitted to them."}, "values": {"host_band_gap_eV": 3.06, "stable_charges": [2, 1, 0], "further_charges_may_be_stable": true, "transition_levels": [{"charges": "+2/+1", "rests_on": "a hydrogen-like model with r²SCAN's band mass", "above_valence_band_eV": 2.95, "below_conduction_band_eV": 0.11, "kind": "shallow donor"}, {"charges": "+1/0", "rests_on": "a hydrogen-like model with r²SCAN's band mass", "above_valence_band_eV": 3.03, "below_conduction_band_eV": 0.03, "kind": "shallow donor"}]}}, "DD-RSH-CAM": {"method": {"name": "DD-RSH-CAM supercell at one k-point, with the atoms relaxed from where r²SCAN left them after a search in PBEsol, and corrected for its size, with r²SCAN's changes of energy in a larger supercell of 175 atoms", "program": "Our DFT code, after the semilocal runs in VASP 6.6.1, with our own scripts for the search, the relaxations and the size correction", "known_error": "As it's run here, against 31 measured levels of 4d and 5d metals on a site (21 in Si or Ge), this method was 0.17 eV off on average, or 13% of the gap (32% at worst), and mostly too high, where guessing mid-gap is 25% off. Any that it didn't find in the gap (6) count as at its edge. That passed our mark. It gave no value for 2 more. The tests of the method as it's run here weren't blind: the calculation, and our rules for which values count, were refined after results on those cases had been seen, though nothing was fitted to them."}, "values": {"host_band_gap_eV": 4.49, "stable_charges": [2, 1, 0], "further_charges_may_be_stable": true, "transition_levels": [{"charges": "+2/+1", "rests_on": "a hydrogen-like model with r²SCAN's band mass", "above_valence_band_eV": 4.38, "below_conduction_band_eV": 0.11, "kind": "shallow donor"}, {"charges": "+1/0", "rests_on": "a hydrogen-like model with r²SCAN's band mass", "above_valence_band_eV": 4.46, "below_conduction_band_eV": 0.03, "kind": "shallow donor"}]}}}, "agreement": "The functionals r²SCAN, HSE06 and DD-RSH-CAM agree that this defect can turn positive (a donor level), and that it is stable at a charge of +2, +1 and 0. A level counts here however deep it is, and needn't dope the crystal. Further charges may be stable in each. Of the levels that can be compared, (+2/+1) differs most: r²SCAN, HSE06 and DD-RSH-CAM make it shallow by the same hydrogen-like model, and differ by 2% of the gap. These results aren't independent: the hybrids start from r²SCAN's structures and spins, or from each other's, and try no other charge, and r²SCAN takes HSE06's band edges.", "formation_energy_from_the_elements_in_mid_gap": {"about": "The guest comes from its element at 0 K, and any atom that it replaces returns to its own, so no compound limits their chemical potentials. The Fermi level is in the middle of HSE06's gap, and each method has its own lowest charge there. The elements have r²SCAN's structures and magnetic orders in each method, but for weak moments and moves worth under 0.05 eV, and any change that r²SCAN found in a larger supercell is added in each. Unless it's noted otherwise, the r²SCAN and rev-vdW-DF2 values are VASP's, shifted by our DFT code's difference from it on single points in r²SCAN. The HSE06 value comes from the same code and supercells as its levels, with no dispersion forces. The rev-vdW-DF2 value comes from single points in VASP on r²SCAN's structures and spins, at each charge within 0.5 eV of the lowest in r²SCAN. HSE06's and rev-vdW-DF2's formation energies haven't been checked against measurements. HSE06's value rests on elemental Ta, and a hybrid is poorly suited to a metal with partly filled d bands.", "r²SCAN": {"program": "VASP, shifted towards our DFT code", "charge": 2, "energy_eV": -3.86}, "HSE06": {"program": "our DFT code", "charge": 2, "energy_eV": -3.85, "by_charge_with_fermi_level_at_valence_band_top_eV": {"+2": -6.91}}, "rev-vdW-DF2": {"program": "VASP, shifted towards our DFT code", "charge": 2, "energy_eV": -3.65}, "agreement": {"on_the_sign": "they agree", "spread_eV": 0.21, "spread_as_percent_of_the_mean_size": 6}}, "explaining_quantities": {"about": "These are for the first supercell, and the charges that came out stable, except those whose energy is only an estimate. Each functional relaxes from the last one's structure, and stops once it's predicted to gain under 8 meV more (16 in r²SCAN, after its first step), so distances may be a few hundredths of an Å off its own minimum, or still the last one's. One k-point can split bonds that should be equal, by as much as 6% for a soft centre in a narrow gap, and so a splitting of that size doesn't show a real distortion. A guest's move off its site may be false too. Orbitals are Kohn–Sham ones at the supercell's one k-point, which misses the band edges, and count from that functional's own valence-band top with no correction for the cell's charge, so they aren't transition levels. The nearest atoms needn't all be bonded.", "host_band_edges_on_r²SCAN's_structure_with_the_mean_potentials_aligned": {"r²SCAN": {"valence_band_top_eV": 0.0, "conduction_band_bottom_eV": 1.76}, "HSE06": {"valence_band_top_eV": -0.96, "conduction_band_bottom_eV": 2.07}}, "host_static_permittivity_in_r²SCAN_principal_values": [9.4, 9.4, 13.0], "r²SCAN": {"moments_and_shares": "within VASP's atomic spheres", "nearest_atoms_of_the_replaced_atom_Å": {"O": [1.91, 1.91, 1.91, 1.95, 1.97]}, "by_charge": {"+2": {"nearest_atoms_Å": {"O": [1.9, 1.9, 1.9, 1.98, 2.0]}, "guest_off_its_site_Å": 0.0, "largest_move_of_a_host_atom_Å": 0.13, "the_cell's_moment_μB": 0, "highest_filled_orbital": {"eV": -0.26, "percent_on_the_guest": 0}, "lowest_empty_orbital": {"eV": 2.65, "percent_on_the_guest": 2}}}}, "HSE06": {"moments_and_shares": "Hirshfeld's and Voronoi's, in our DFT code", "nearest_atoms_of_the_replaced_atom_Å": {"O": [1.91, 1.91, 1.91, 1.95, 1.97]}, "by_charge": {"+2": {"nearest_atoms_Å": {"O": [1.88, 1.88, 1.88, 1.96, 1.98]}, "guest_off_its_site_Å": 0.01, "largest_move_of_a_host_atom_Å": 0.12, "the_cell's_moment_μB": 0, "highest_filled_orbital": {"eV": -0.25, "percent_on_the_guest": 0}, "lowest_empty_orbital": {"eV": 3.96, "percent_on_the_guest": 1}}}}, "DD-RSH-CAM": {"moments_and_shares": "Hirshfeld's and Voronoi's, in our DFT code", "nearest_atoms_of_the_replaced_atom_Å": {"O": [1.91, 1.91, 1.91, 1.95, 1.96]}, "by_charge": {"+2": {"nearest_atoms_Å": {"O": [1.88, 1.88, 1.88, 1.96, 1.97]}, "guest_off_its_site_Å": 0.01, "largest_move_of_a_host_atom_Å": 0.12, "the_cell's_moment_μB": 0, "highest_filled_orbital": {"eV": -0.18, "percent_on_the_guest": 0}, "lowest_empty_orbital": {"eV": 5.43, "percent_on_the_guest": 1}}}}}, "structure": {"host": {"relaxed_in": "r²SCAN", "relaxed_by": "our DFT code", "cell": {"a": 3.311, "c": 25.765}, "sites": [["Zn", "3a", 0, 0, 0], ["In", "3a", 0, 0, 0.2157], ["Ga", "3a", 0, 0, 0.4317], ["O", "3a", 0, 0, 0.0977], ["O", "3a", 0, 0, 0.3553], ["O", "3a", 0, 0, 0.5074], ["O", "3a", 0, 0, 0.9235]], "starting_structure": "a calculated one from the Materials Project"}, "defect_in_r²SCAN": {"supercell_vectors_Å": [[-4.966, -8.601, 0.0], [4.966, -8.601, 0.0], [-1.655, -4.779, 8.588]], "the_16_nearest_atoms_from_the_guest_by_charge_Å": {"+2": [["O", -1.64, 0.95, -0.01], ["O", 1.65, 0.94, 0.0], ["O", 0.01, -1.9, 0.0], ["O", -0.01, 0.0, 1.98], ["O", 0.0, 0.0, -2.0], ["Zn", 1.72, 0.97, -2.61], ["Zn", 0.02, -1.98, -2.61], ["Zn", -1.72, 0.99, -2.64], ["Ga", -1.66, 2.92, 0.01], ["Ga", -3.36, -0.02, 0.01], ["Ga", 1.66, 2.92, 0.0], ["Ga", -1.7, -2.9, 0.0], ["Ga", 1.71, -2.91, 0.02], ["Ga", 3.37, -0.03, 0.02], ["In", 1.68, 0.97, 3.1], ["In", 0.0, -1.94, 3.1]]}}}, "notes": {"on all the methods": ["Charges from +2 to 0 were calculated, in a supercell of 63 atoms whose images lie 9.9 Å apart. There, at one mean-value k-point, away from Γ, VASP relaxed 15 defect structures with PBEsol, and then, with r²SCAN, the best at each charge that the defect held. A relaxation stops, often at its first step in the second functional, once it is predicted to gain under 4 meV more in the first or 8 meV in the second (16 after its first step), and that gain is counted. One that runs out of steps may have up to 50 meV left. The size correction (after Kumagai and Oba) uses a static permittivity of 9.4 to 13.0 by axis. Of the structures in PBEsol, 4 began from random distortions, at a charge of +2. Where PBEsol left other forms near the best there, the lowest few were relaxed in r²SCAN too. That stage found no clearly lower state that is counted.", "Only the nearest neighbours are listed, so longer bonds may be left out.", "Every value leaves out spin–orbit coupling, which in r²SCAN narrows the host's gap by 0.02 eV (1%). It is strong in the 5d shell of Ta, so any level or spin that involves that shell is less sure.", "The host was relaxed with its symmetry kept. On a coarser k-mesh that both codes took, VASP's gap with the supercell's PAW files differs from our DFT code's in HSE06 by −0.051 eV (−1.7%), and in DD-RSH-CAM by −0.065 eV (−1.5%). The conduction-band bottom is set by our DFT code's gap, so depths below it from VASP's cells would change by as much against VASP's own.", "DD-RSH-CAM's share of exact exchange comes from the electronic permittivity in r²SCAN, and wasn't made self-consistent. Fitted to the screening in the random-phase approximation on r²SCAN's bands, its inverse range is 1.45 Å⁻¹.", "The search can still miss a lower structure. In 91 settled defects of a random sample, twelve further random starting structures at each charge that they held lowered the least energy at some Fermi level by over 0.1 eV in 11, in r²SCAN's first supercell. The median of those falls was 0.4 eV (17% of the gap), and the largest 1.9 eV. Counting unstable charges too, 27 of 424 states fell by over 0.1 eV. This record's values include no such further random structures.", "To scale any error here, 0.1 eV is 3.3% of this crystal's gap in HSE06. The tests and other runs of ours that the methods' notes cite mostly used earlier builds of the programs."], "on r²SCAN": ["Aligned by the mean electrostatic potential, HSE06's valence-band top lies 0.96 eV below r²SCAN's, and its conduction-band bottom 0.32 eV above r²SCAN's, whose gap is 1.76 eV with the supercell's settings. Unless it is said below, a deep level stays put while those edges move, so its depth changes by that edge's shift.", "With r²SCAN, VASP also relaxed the states that are stable or nearly so in a larger supercell, of 175 atoms whose images lie 12.8 Å apart, and corrected them likewise. That changed their energies by 0.00 eV at +2. The results include those changes, while the structures are the first cell's. Any other charge takes the change of the nearest one that was repeated. Counting from the valence-band top, the first cell alone gave (+2/+1) shallow, about 0.11 eV from the conduction-band bottom by a hydrogen-like model; (+1/0) shallow, about 0.029 eV from the conduction-band bottom by a hydrogen-like model.", "The level (+2/+1) is shallow: no deeper state of its electron was found by a search that began in PBEsol, and a hydrogen-like model with a calculated band mass of 0.23 free-electron masses binds it by roughly 0.11 eV. The level (+1/0) is shallow: no deeper state of its electron was found by a search that began in PBEsol, and a hydrogen-like model with a calculated band mass of 0.23 free-electron masses binds it by roughly 0.029 eV.", "At a charge of +2, it has 5 O at 1.90 to 2.00 Å, where Ga had 5 O at 1.91 to 1.97 Å.", "These energies put the crystal 22 meV per atom above its competing phases of other formulas, which is within the functional's error, so it is taken as level with them, which narrows the chemical potentials' range or fixes them.", "Where Ta has a partly filled d or f shell, its levels are less sure, since r²SCAN misplaces such a shell. No run was made at a negative charge, since the search stops where PBEsol shows no level of the defect's own for more electrons, so such a state isn't ruled out.", "O₂ is taken as no richer than at 1000 K and 1 bar, and all else is at 0 K. With the Fermi level less than 2.10 eV above the valence-band top its energy is below zero, so it would form until it had pushed the Fermi level back.", "HSE06 often makes so wide a gap too narrow, by a few tenths of an eV or, in the widest, by over 2 eV, so levels may lie further from one edge or both than is given, and one just inside the true gap may be missed. The edges' error also passes into the formation energies of charged states, and of those with a shallow or localised carrier.", "The chemical potentials rest on energies at 0 K in r²SCAN, by our DFT code, of the elements, the host and any competing phases, each relaxed within its symmetry and searched for lower magnetic states in small cells. Those phases were picked from lists of known and predicted crystals by earlier calculations and learned potentials' estimates, so one may have been missed. Unmeasured cells that seem to be only the host with a little of the guest weren't counted.", "The potentials depend on a compound of which our lists have no measured structure. If it isn't really so stable, the defect would usually cost less."], "on HSE06": ["Our DFT code then relaxed the perfect cell and two of the defect's structures in HSE06, on the same lattice. The perfect cell's atoms moved by up to 0.01 Å, which gained 0.02 eV, and the defect's structures were given the same moves beforehand. The valence-band top and the gap of 3.06 eV are HSE06's by our DFT code for the crystal's own cell, whose atoms were relaxed likewise, but on a k-mesh and with its symmetry kept. That widened the gap by 0.03 eV.", "At each structure's end our DFT code searched for a lower electronic state, with the net spin free. The atoms were held in that search, so it can miss a state that is lower only once they have moved. For the states that count it found none more than 0.03 eV lower.", "With r²SCAN, VASP also relaxed the states that are stable or nearly so in a larger supercell, of 175 atoms whose images lie 12.8 Å apart, and corrected them likewise. That changed their energies by 0.00 eV at +2. HSE06 wasn't run in that cell, and its energies at those charges are given the same changes. Any other charge takes the change of the nearest one that was repeated.", "As the Fermi level rises through the gap, the defect's charge goes from +2 to +1, then 0. (+2/+1) is shallow: no deeper state of its electron was found, and a hydrogen-like model with a calculated band mass of 0.23 free-electron masses binds it by roughly 0.11 eV. (+1/0) is shallow: no deeper state of its electron was found, and a hydrogen-like model with a calculated band mass of 0.23 free-electron masses binds it by roughly 0.029 eV. No negative state was found to be stable in the gap.", "Counting from the valence-band top, the study from r²SCAN's energies, in HSE06's gap of 3.03 eV on r²SCAN's structure, has (+2/+1) shallow, about 0.11 eV from the conduction-band bottom by a hydrogen-like model; (+1/0) shallow, about 0.029 eV from the conduction-band bottom by a hydrogen-like model.", "At a charge of +2, it has 5 O at 1.88 to 1.98 Å, where Ga had 5 O at 1.91 to 1.97 Å.", "In HSE06 some of the charge is in a band at a charge of +1, so that state is left out.", "The defect's own relaxation in HSE06 gained 0.03 eV at +2.", "Where Ta has a partly filled d or f shell, its levels are less sure, since its starting structures and spins come from semilocal functionals, and a hybrid too can misplace such a shell. No run was made at a negative charge, since the search stops where PBEsol shows no level of the defect's own for more electrons, so such a state isn't ruled out.", "These further numbers aren't settled. A state at a charge of +1 isn't counted, since some of the charge is in a band. If it is counted, then by HSE06's own states, at +2 and +1, (+2/+1) lies 0.32 eV inside the conduction band. The energy of so spread an electron depends on the cell. At its one k-point, the perfect crystal's lowest empty level lies 0.99 eV above the conduction-band bottom, and the electron gains up to 0.18 eV by exchange with itself.", "A shallow level's depth isn't the hybrid's own, since the model takes the mass and permittivity that the study in r²SCAN used. HSE06 often makes so wide a gap too narrow, by a few tenths of an eV or, in the widest, by over 2 eV, so levels may lie further from one edge or both than is given, and one just inside the true gap may be missed."], "on DD-RSH-CAM": ["Our DFT code then relaxed the perfect cell and two of the defect's structures in DD-RSH-CAM, on the same lattice. The perfect cell's atoms moved by up to 0.02 Å, which gained 0.06 eV, and the defect's structures were given the same moves beforehand. The valence-band top and the gap of 4.49 eV are DD-RSH-CAM's by our DFT code for the crystal's own cell, whose atoms were relaxed likewise, but on a k-mesh and with its symmetry kept. That widened the gap by 0.06 eV. DD-RSH-CAM's share of exact exchange falls from 100% at short range to 24% at long range, which is the inverse of the crystal's electronic permittivity, and is half way between at 0.3 Å.", "At each structure's end our DFT code searched for a lower electronic state, with the net spin free. The atoms were held in that search, so it can miss a state that is lower only once they have moved. For the states that count it found none more than 0.03 eV lower.", "With r²SCAN, VASP also relaxed the states that are stable or nearly so in a larger supercell, of 175 atoms whose images lie 12.8 Å apart, and corrected them likewise. That changed their energies by 0.00 eV at +2. DD-RSH-CAM wasn't run in that cell, and its energies at those charges are given the same changes. Any other charge takes the change of the nearest one that was repeated.", "As the Fermi level rises through the gap, the defect's charge goes from +2 to +1, then 0. (+2/+1) is shallow: no deeper state of its electron was found, and a hydrogen-like model with a calculated band mass of 0.23 free-electron masses binds it by roughly 0.11 eV. (+1/0) is shallow: no deeper state of its electron was found, and a hydrogen-like model with a calculated band mass of 0.23 free-electron masses binds it by roughly 0.029 eV. No negative state was found to be stable in the gap.", "Counting from the valence-band top, the study from r²SCAN's energies, in HSE06's gap of 3.0 eV, has (+2/+1) shallow, about 0.11 eV from the conduction-band bottom by a hydrogen-like model; (+1/0) shallow, about 0.029 eV from the conduction-band bottom by a hydrogen-like model.", "At a charge of +2, it has 5 O at 1.88 to 1.97 Å, where Ga had 5 O at 1.91 to 1.96 Å.", "In DD-RSH-CAM some of the charge is in a band at a charge of +1, so that state is left out.", "The defect's own relaxation in DD-RSH-CAM gained 0.04 eV at +2.", "Where Ta has a partly filled d or f shell, its levels are less sure, since its starting structures and spins come from semilocal functionals, and a hybrid too can misplace such a shell. No run was made at a negative charge, since the search stops where PBEsol shows no level of the defect's own for more electrons, so such a state isn't ruled out.", "These further numbers aren't settled. A state at a charge of +1 isn't counted, since some of the charge is in a band. If it is counted, then by DD-RSH-CAM's own states, at +2 and +1, (+2/+1) lies 0.03 eV inside the conduction band. The energy of so spread an electron depends on the cell. At its one k-point, the perfect crystal's lowest empty level lies 1.03 eV above the conduction-band bottom, and the electron gains up to 0.48 eV by exchange with itself.", "A shallow level's depth isn't the hybrid's own, since the model takes the mass and permittivity that the study in r²SCAN used. In our tests on oxides of Zn, Cd or main-group metals, DD-RSH-CAM's gap was usually wider than the measured one, in nine of them by 0.7 eV on average. So this gap may be too wide, and levels may lie nearer one edge or both than is given."]}, "run_times": ["HSE06 single point, with a search for lower states, in our DFT code (63 atoms): 171 s on 8 vCPUs (AMD EPYC).", "HSE06 relaxation, with a search for lower states, in our DFT code (63 atoms): 124 s on 8 vCPUs (AMD EPYC).", "HSE06 band edges of the host in our DFT code (7 atoms): 11 s on 16 vCPUs (AMD EPYC).", "HSE06 relaxation of the host's own cell in our DFT code (7 atoms): 36 s on 8 vCPUs (AMD EPYC).", "HSE06 band edges of the host in our DFT code (7 atoms): 19 s on 8 vCPUs (AMD EPYC).", "HSE06 relaxation, with a search for lower states, in our DFT code, 2 runs (63 atoms): 15 to 17 s each on one H200.", "DD-RSH-CAM single point, with a search for lower states, in our DFT code (63 atoms): 296 s on 8 vCPUs (AMD EPYC).", "DD-RSH-CAM relaxation, with a search for lower states, in our DFT code (63 atoms): 214 s on 8 vCPUs (AMD EPYC).", "DD-RSH-CAM band edges of the host in our DFT code (7 atoms): 19 s on 16 vCPUs (AMD EPYC).", "DD-RSH-CAM relaxation of the host's own cell in our DFT code (7 atoms): 60 s on 8 vCPUs (AMD EPYC).", "DD-RSH-CAM band edges of the host in our DFT code (7 atoms): 63 s on 8 vCPUs (Intel Xeon).", "DD-RSH-CAM relaxation, with a search for lower states, in our DFT code, 2 runs (63 atoms): 34 to 36 s each on one H200.", "HSE06 single point of a reference in our DFT code, 2 runs (1 to 4 atoms): 27 to 37 s each on 8 vCPUs (AMD EPYC).", "r²SCAN single point, with a search for lower states, in our DFT code, 2 runs (63 atoms): 24 to 30 s each on 8 vCPUs (AMD EPYC).", "r²SCAN single point of a reference in our DFT code, 2 runs (1 to 4 atoms): 4 s each on 8 vCPUs (AMD EPYC)."]}